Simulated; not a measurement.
{"formula": "Sr2MnMoN4", "space_group": "Pmmn", "property": "lattice thermal conductivity", "of": {"temperature_K": 300}, "method": {"name": "harmonic phonons by finite displacements in r²SCAN", "program": "Our DFT code for the forces and phonopy 4.13 for the interpolation, with our own scripts for the force constants and sums", "known_error": "In our tests of r²SCAN, 11 of 136 crystals with a measured structure had an imaginary mode, and in 7 crystals whose lowest mode was at 20i to 73i cm⁻¹, VASP's lay within 9 cm⁻¹ of it."}, "notes": ["Wavevectors q are in the reciprocal axes of the conventional cell.", "The remaining notes are on the crystal's structure and ground state.", "r²SCAN can choose the wrong magnetic order, or give one to a crystal that really has none."], "caution": "The crystal's structure or ground state is in some doubt; see the notes after the results.", "structure": {"origin_choice": 2, "cell": {"a": 5.84, "b": 7.104, "c": 6.126}, "sites": [["Sr", "4e", 0.25, 0.0012, 0.2422], ["Mn", "2a", 0.25, 0.25, 0.7791], ["Mo", "2b", 0.25, 0.75, 0.8034], ["N", "4e", 0.25, 0.52, 0.6521], ["N", "4f", 0.5017, 0.25, 0.0083]], "relaxed_in": "r²SCAN", "starting_structure": "a calculated one from the Alexandria database"}, "values": {"conductivity_W_per_m_K": null}, "ground_state": {"method": "r²SCAN", "program": "our DFT code", "energy_above_hull_meV_per_atom": 20, "magnetic_order": "antiferromagnetic"}, "notes_on_the_results": {"notes": ["No conductivity was calculated, since the Boltzmann equation needs every phonon to be real.", "There are imaginary modes at 1 of the 8 wavevectors that were calculated. The lowest calculated mode is 32i cm⁻¹ at q = (0, 0, 1/2). It has 42% of its kinetic energy on Sr, 27% on Mo, 17% on N and 15% on Mn, and moves the atoms mostly along b. So the crystal would distort at 0 K, unless zero-point motion prevents it. Heat can make such a structure stable, which harmonic phonons can't show.", "The remaining notes are on the crystal's structure and ground state.", "In rougher runs, whose k-points may differ, another magnetic order lies only 2.6 meV per Mn above the one that is given, and has a gap in r²SCAN that is about 0.4 eV wider.", "Without a U, the gap in r²SCAN of a compound with moments on an open d shell can be several times too narrow."]}, "run_times": {"this_property": ["Our DFT code, r²SCAN single point, 67 runs (spin-polarised): from 29 s (16 atoms, 256 k-points) to 4.6 min (32 atoms, 128 k-points) on 16 vCPUs, summing to 2.6 h.", "Our DFT code, PBEsol+U single point, 2 runs (16 atoms, spin-polarised): 20 s (36 k-points) and 58 s (150 k-points) on 4 vCPUs (Intel Xeon).", "Our DFT code, PBEsol+U relaxation (16 atoms, 36 k-points, spin-polarised, 6 steps): 44 s on 4 vCPUs (Intel Xeon).", "Our DFT code, PBEsol+U single point with band energies, 2 runs (16 atoms, 150 k-points, spin-polarised): 12 s (bands at 34 k-points) and 13 s (bands at 73 k-points) on 16 vCPUs (AMD EPYC).", "Our DFT code, PBEsol+U DFPT permittivity and Born charges with their ground state (16 atoms, 72 k-points, further k-points of its own for the field's response, spin-polarised): 65 s on 16 vCPUs (Intel Xeon).", "phonopy, phonon spectrum and thermal properties from given force constants (16 atoms): 3 s on 4 vCPUs (AMD EPYC).", "phonopy, phonon density of states from given force constants (16 atoms): 2 s on 4 vCPUs (AMD EPYC).", "Together these used 42 vCPU-hours."]}}